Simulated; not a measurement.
{"material": "amorphous Si₆₃H₂₈C₉ at 2.246 g/cm³", "family": "covalent amorphous films", "design": {"base": "Si", "second": "C", "second_percent": 9, "third": "H", "third_percent": 28, "fourth": null, "fourth_percent": 0, "packing": 101}, "nominal_atomic_percent": {"C": 9.0, "H": 28.0, "Si": 63.0}, "method": "One cell of this glass, which learned potentials quenched from the melt and DFT then relaxed. One cell's values scatter about the glass's. Springs hindered gas molecules from forming while it was hot, and where there is Si they also hinder any O from bonding to C or H. The density is an input. So fast a quench leaves far more dangling bonds than a real film has, and the composition may really crystallise or unmix. VASP then calculated the cells in r²SCAN+rVV10 at one k-point, without spin. A cell counts as relaxed if no force is over 0.15 eV/Å. A learned potential proposes how the ions follow a strain or a field, and directions in which it slides are pinned. That can leave one cell's modulus a fifth too high. The moduli are Voigt's averages, an upper bound. Neighbours are counted within 0.4 Å of the sum of their covalent radii but not across four-membered rings, and their means are over the atoms other than hydrogen. The mean bond length averages each kind of bond's median, and leaves out bonds to hydrogen. The formation energy is from the elements' crystals and molecules, whose runs had their own cutoff and k-meshes, with no correction. The electrons' responses are plain r²SCAN's. The spectrum is of independent electrons on a finer mesh, with the empty bands raised by HSE06's shift. The index is at 633 nm, from ε∞ in a finite field, with that spectrum's dispersion. A defect's absorption can pull a cell's index below √ε∞.", "check_against_measurements": {"summary": "Against measurements on deposited films, at their measured densities, this method's mean error, and its root-mean-square error in a change, were: Young's modulus 15% high and 31% (9 cases, and 4 with no value); index 31% high and 76% (10 cases, and 7 with no value); dielectric constant κ 4% low and 23% (13 cases, and 1 with no value). Over amorphous materials of all sorts, they were 1% high and 2% for 50 bond lengths, and 1% high and 13% for 53 coordination numbers. The index did no better than predicting no change. No formation energy or thermal conductivity was compared.", "properties": {"Young's modulus": {"bar": "missed, with an error in a change of 31%, against a bar of 22% and 143% for predicting no change", "least_change_taken_as_resolved": "37%"}, "dielectric constant κ": {"bar": "missed, with an error in a change of 23%, against a bar of 15% and 40% for predicting no change", "least_change_taken_as_resolved": "27%"}, "mean bond length": {"bar": "missed, with an error in a change of 2.7% among films, against a bar of 2% and 22% for predicting no change", "least_change_taken_as_resolved": "4%"}, "mean coordination number": {"bar": "missed, with an error in a change of 13% (15% among films), against a bar of 10% and 69% for predicting no change", "least_change_taken_as_resolved": "17%"}}, "failed": {"refractive index": "an error in a change of 76%, against a bar of 3.5% and 18% for predicting no change"}}, "caution": "Some of these results are doubtful; see the notes after them.", "atoms_in_the_cell": {"C": 11, "H": 34, "Si": 76}, "density_g_per_cm3": 2.246, "youngs_modulus_gpa": 90.384, "mean_coordination": 3.954, "mean_bond_length_angstrom": 2.236, "formation_energy_ev_per_atom": 0.175, "pressure_gpa": 5.81, "bulk_modulus_gpa": 68.919, "shear_modulus_gpa": 35.267, "failures": [], "structure_from_the_learned_potential": {"cubic_cell_side_angstrom": 11.937, "positions_angstrom": {"C": [[8.469, 2.084, 2.269], [4.619, 9.948, 9.235], [8.044, 7.528, 1.965], [5.079, 7.953, 2.268], [7.041, 11.623, 0.645], [6.421, 4.067, 1.654], [3.49, 9.645, 0.173], [3.167, 0.609, 1.098], [6.196, 0.963, 0.809], [6.363, 10.475, 1.395], [6.124, 8.328, 11.364]], "H": [[7.14, 8.128, 11.704], [8.889, 7.083, 2.483], [5.844, 0.908, 1.851], [2.522, 11.285, 10.098], [1.308, 10.952, 11.792], [5.747, 4.573, 0.97], [5.697, 7.371, 11.073], [4.833, 7.293, 9.32], [0.485, 0.82, 0.464], [10.213, 1.201, 0.506], [6.888, 9.337, 3.757], [5.173, 3.703, 4.724], [9.092, 1.236, 2.017], [3.925, 4.637, 2.686], [7.232, 4.752, 1.904], [3.41, 7.131, 11.085], [5.996, 10.863, 2.354], [5.893, 3.844, 2.579], [11.093, 0.964, 2.036], [7.65, 6.779, 1.28], [7.996, 11.782, 1.152], [5.052, 6.945, 1.828], [4.54, 2.273, 2.822], [8.435, 8.353, 1.373], [6.731, 5.237, 4.557], [5.41, 5.33, 10.811], [7.179, 9.809, 1.677], [9.129, 2.904, 2.547], [7.892, 1.806, 3.154], [9.215, 5.106, 1.362], [8.014, 3.579, 4.353], [10.922, 4.193, 3.758], [3.839, 4.839, 0.281], [8.503, 10.862, 2.564]], "Si": [[0.646, 10.557, 7.722], [5.185, 10.259, 5.797], [9.523, 6.705, 5.234], [5.178, 9.151, 0.81], [7.21, 6.585, 4.939], [9.141, 6.992, 9.2], [7.877, 2.97, 5.693], [10.458, 6.462, 7.379], [4.597, 4.503, 5.838], [4.598, 0.81, 11.777], [10.381, 0.116, 4.793], [0.947, 10.49, 2.751], [1.471, 2.317, 3.589], [5.883, 5.087, 7.682], [6.705, 7.982, 3.186], [4.341, 2.274, 9.929], [6.299, 7.234, 6.964], [11.233, 9.318, 9.147], [3.449, 1.273, 2.865], [6.329, 9.485, 9.906], [8.774, 10.372, 7.294], [8.672, 10.736, 4.021], [3.01, 0.836, 6.91], [10.851, 10.28, 6.169], [3.505, 7.976, 3.297], [2.521, 9.926, 4.261], [3.912, 8.287, 8.723], [4.829, 4.549, 9.69], [5.619, 1.306, 8.199], [7.515, 1.211, 9.49], [3.064, 3.275, 7.043], [11.069, 4.368, 8.449], [1.76, 1.555, 0.288], [0.541, 8.006, 10.587], [0.889, 0.924, 8.156], [9.957, 10.732, 10.589], [2.719, 4.97, 8.879], [8.057, 4.65, 7.231], [10.36, 2.145, 11.315], [1.903, 7.137, 8.836], [2.517, 8.081, 11.805], [2.01, 2.003, 9.939], [3.042, 4.906, 1.527], [2.318, 10.861, 0.947], [2.07, 6.959, 1.812], [1.29, 3.47, 5.62], [3.798, 11.881, 4.798], [1.86, 9.182, 6.329], [11.172, 8.989, 2.481], [11.912, 0.598, 3.208], [0.905, 4.073, 9.95], [11.7, 3.937, 0.012], [4.624, 11.206, 7.843], [7.23, 2.551, 0.953], [9.231, 0.548, 8.158], [1.237, 5.747, 5.335], [6.101, 1.406, 5.874], [3.819, 10.782, 10.651], [0.654, 7.296, 6.931], [8.237, 2.943, 10.825], [10.005, 8.894, 4.508], [10.987, 0.647, 9.665], [11.229, 5.621, 4.063], [10.415, 5.663, 0.692], [11.607, 2.635, 7.001], [10.299, 7.343, 11.14], [1.341, 3.405, 1.565], [8.91, 4.617, 9.342], [3.475, 6.428, 5.048], [11.763, 6.786, 2.187], [10.78, 9.335, 0.241], [7.587, 11.245, 10.789], [4.15, 8.22, 6.431], [7.246, 11.254, 5.739], [7.686, 8.55, 8.294], [9.691, 1.715, 6.215]]}}, "structure_relaxed_by_dft": {"cubic_cell_side_angstrom": 11.937, "positions_angstrom": {"C": [[8.414, 2.055, 2.329], [4.613, 9.907, 9.225], [8.051, 7.558, 1.961], [5.067, 7.933, 2.248], [7.04, 11.621, 0.643], [6.425, 4.099, 1.71], [3.487, 9.631, 0.176], [3.148, 0.601, 1.062], [6.183, 0.964, 0.784], [6.348, 10.493, 1.416], [6.141, 8.346, 11.368]], "H": [[7.161, 8.172, 11.724], [8.905, 7.127, 2.489], [5.816, 0.912, 1.826], [2.496, 11.224, 10.084], [1.306, 10.948, 11.764], [5.818, 4.665, 1.006], [5.73, 7.372, 11.083], [4.897, 7.239, 9.291], [0.446, 0.805, 0.495], [10.201, 1.274, 0.579], [6.839, 9.324, 3.747], [5.194, 3.728, 4.74], [9.032, 1.2, 2.079], [3.943, 4.618, 2.755], [7.283, 4.72, 1.994], [3.48, 7.139, 11.054], [5.981, 10.898, 2.374], [5.852, 3.912, 2.62], [11.066, 1.076, 2.09], [7.684, 6.796, 1.269], [7.998, 11.796, 1.15], [5.048, 6.935, 1.77], [4.581, 2.209, 2.839], [8.428, 8.397, 1.372], [6.826, 5.211, 4.438], [5.397, 5.315, 10.843], [7.159, 9.824, 1.715], [9.079, 2.875, 2.621], [7.811, 1.781, 3.204], [9.191, 5.149, 1.302], [7.784, 3.518, 4.347], [10.908, 4.193, 3.746], [3.915, 4.746, 0.32], [8.514, 10.901, 2.53]], "Si": [[0.707, 10.628, 7.637], [5.191, 10.204, 5.755], [9.575, 6.766, 5.184], [5.18, 9.159, 0.814], [7.262, 6.549, 4.887], [9.116, 6.977, 9.184], [7.755, 3.034, 5.739], [10.469, 6.525, 7.356], [4.532, 4.51, 5.815], [4.577, 0.788, 11.75], [10.337, 0.158, 4.83], [0.88, 10.521, 2.689], [1.52, 2.276, 3.599], [5.742, 4.976, 7.734], [6.684, 7.968, 3.175], [4.285, 2.248, 9.931], [6.495, 7.0, 7.009], [11.457, 9.5, 9.29], [3.482, 1.209, 2.822], [6.335, 9.474, 9.887], [8.744, 10.406, 7.29], [8.674, 10.756, 3.987], [3.718, 0.972, 6.521], [10.828, 10.314, 6.199], [3.475, 7.899, 3.248], [2.367, 9.79, 4.179], [3.954, 8.23, 8.706], [4.762, 4.516, 9.764], [5.752, 1.206, 8.445], [7.625, 1.304, 9.653], [3.027, 3.244, 7.025], [11.029, 4.404, 8.409], [1.719, 1.539, 0.274], [0.601, 7.94, 10.566], [0.744, 0.942, 8.259], [9.925, 10.776, 10.566], [2.688, 4.932, 8.886], [7.939, 4.784, 7.213], [10.369, 2.221, 11.393], [1.937, 7.09, 8.807], [2.552, 8.044, 11.795], [1.955, 1.99, 9.925], [3.1, 4.841, 1.553], [2.306, 10.851, 0.929], [2.076, 6.875, 1.755], [1.268, 3.466, 5.608], [3.716, 11.611, 4.564], [1.917, 9.162, 6.317], [11.182, 8.979, 2.411], [11.879, 0.623, 3.237], [0.853, 4.061, 9.927], [11.74, 3.995, 0.045], [4.773, 11.17, 7.854], [7.199, 2.562, 1.0], [9.175, 0.596, 8.174], [1.223, 5.755, 5.32], [6.131, 1.393, 6.16], [3.801, 10.752, 10.631], [0.671, 7.299, 6.931], [8.272, 3.075, 10.932], [10.067, 8.948, 4.49], [10.9, 0.744, 9.713], [11.239, 5.629, 4.015], [10.398, 5.7, 0.637], [11.573, 2.642, 6.995], [10.323, 7.374, 11.07], [1.362, 3.386, 1.584], [8.854, 4.639, 9.308], [3.464, 6.437, 5.04], [11.768, 6.774, 2.13], [10.696, 9.365, 0.197], [7.583, 11.239, 10.781], [4.127, 8.21, 6.428], [7.217, 11.223, 5.704], [7.694, 8.547, 8.272], [9.606, 1.78, 6.231]]}}, "notes_on_the_results": {"known_limit": "A later test found that the cells of amorphous Si₆₃H₂₈C₉ at 2.246 g/cm³ (a packing of 101) have partly unmixed. On average, Si is 93% of the atoms in a cell's richer half and 42% in the other, where a random mix would give about 70% and 56%. The means over the cells may therefore depend on their size, and needn't be a uniform film's. "}, "run_times": ["melt and quenches on learned NEPs in LAMMPS, and an anneal on PET-MAD-S 1.6, 6 runs (121 to 122 atoms): 3,312 to 3,538 s each on 4 vCPUs (Intel Xeon).", "r²SCAN+rVV10 relaxation in VASP, 6 runs (121 to 122 atoms): 585 to 937 s each on 16 vCPUs (AMD EPYC, Intel Xeon).", "r²SCAN response to a field in VASP, 2 runs (122 atoms): 3,544 to 4,075 s each on 16 vCPUs (AMD EPYC).", "r²SCAN+rVV10 force constants in VASP, 2 runs (122 atoms): 687 to 867 s each on 16 vCPUs (AMD EPYC).", "r²SCAN+rVV10 elastic constants in VASP, 6 runs (121 to 122 atoms): 904 to 1,524 s each on 16 vCPUs (AMD EPYC).", "HSE06 levels in VASP, 4 runs (121 to 122 atoms): 118 to 183 s each on 16 vCPUs (AMD EPYC).", "r²SCAN optical spectrum in VASP, 4 runs (121 to 122 atoms): 515 to 1,234 s each on 16 vCPUs (AMD EPYC, Intel Xeon).", "r²SCAN response to a field in VASP, with no result, 2 runs: 64 to 84 s each on 16 vCPUs (AMD EPYC, Intel Xeon)."]}